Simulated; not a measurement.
{"formula": "Mg4AuSn", "space_group": "Pnma", "property": "plasma frequency and Fermi velocity", "method": {"name": "r²SCAN", "program": "The DFT code and BoltzTraP2 26.3.1", "known_error": "In our tests on 28 metals, its plasma frequencies missed the measured ones by 13% in the median and were mostly too high, most of all in the magnets Fe and FeSn, at 1.7 and 2.6 times the measured."}, "notes": ["BoltzTraP2 interpolated the bands from 9731 irreducible k-points. The sums over the Fermi surface are at 300 K, without spin–orbit coupling. The plasma frequency is Drude's, unscreened. All electrons are taken to have one mean free path λ, which isn't calculated. Correlations that make electrons heavier are left out."], "structure": {"cell": {"a": 7.834, "b": 3.572, "c": 18.182}, "sites": [["Mg", "4c", 0.018, 0.25, 0.0641], ["Mg", "4c", 0.0657, 0.25, 0.7997], ["Mg", "4c", 0.1176, 0.25, 0.3459], ["Mg", "4c", 0.1249, 0.25, 0.5473], ["Au", "4c", 0.2488, 0.25, 0.9419], ["Sn", "4c", 0.2531, 0.25, 0.1882]], "relaxed_in": "r²SCAN", "starting_structure": "a calculated one from the Alexandria database"}, "values": {"plasma_frequency_eV": 4.65, "rms_fermi_velocity_1e5_m_per_s": 7.12, "resistivity_times_mean_free_path_1e-16_ohm_m2": 17.7, "lowest_plasma_frequency_eV": 3.77, "highest_plasma_frequency_eV": 5.9, "resistivity_times_mean_free_path_along_best_axis_1e-16_ohm_m2": 12.6, "resistivity_times_mean_free_path_along_worst_axis_1e-16_ohm_m2": 23.2}, "ground_state": {"method": "r²SCAN", "program": "dft", "energy_above_hull_meV_per_atom": 42, "magnetic_order": "none"}, "notes_on_the_results": {"notes": ["The plasma frequency is 5.90 eV along b, 3.99 along c and 3.77 along a, with a root mean square of 4.65. On their own k-mesh, these sums have 0.35 states per eV and atom at the Fermi level.", "The resistivity times λ is 12.6 × 10⁻¹⁶ Ω m² along b, 21.0 along c and 23.2 along a, with a harmonic mean of 17.7."]}, "run_times": {"this_property": ["r²SCAN single point with band energies, 27 runs (24 atoms, 108 k-points): from 20 s (bands at 42 k-points) to 5.8 min (bands at 885 k-points) on 16 vCPUs (Intel Xeon), summing to 66 min.", "BoltzTraP2, band interpolation and Boltzmann transport, 5 runs (24 atoms, 11 bands): from 5 s (42 irreducible k-points) to 21 s (1,332 irreducible k-points) on 4 vCPUs (AMD EPYC), summing to 54 s.", "BoltzTraP2, band interpolation and Boltzmann transport, 2 runs (24 atoms, 11 bands): 46 s (3,588 irreducible k-points) and 7.4 min (9,731 irreducible k-points) on 32 vCPUs (AMD EPYC).", "Together these used 22 vCPU-hours."]}}